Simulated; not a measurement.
{"formula": "Cs2K2PuO6", "space_group": "C2/m", "property": "electric field gradients and quadrupole couplings", "method": {"name": "r²SCAN", "program": "dft", "known_error": "In our tests on 74 crystals, 83 quadrupole couplings of various elements lay typically 10% from the measured ones, and within 25% four times in five, though small ones can be far off."}, "notes": ["The gradients are for atoms at rest. Vzz is the tensor's principal value of largest size. A coupling is the size of eQVzz/h, for the isotope's tabulated quadrupole moment Q (Stone, IAEA, INDC(NDS)-0833, 2021). A site's number counts its element's sites in the structure's order.", "Spin–orbit coupling is left out, which can move the gradients at and beside Pu. In our tests it moved some heavy elements' by next to nothing, and Bi's in Bi₂Se₃ by over half.", "The remaining notes are on the crystal's structure and ground state.", "The ground state's two gaps alone don't show whether spin–orbit coupling has inverted the bands.", "Where empty 5f levels set the gap, that in r²SCAN can be far narrower than a hybrid functional's, and we haven't tested it against measurement.", "With spin–orbit coupling a gap in r²SCAN is usually too narrow, unless the bands are inverted, so it needn't be nearer the real one than the gap without."], "values": {"sites": {"Cs": {"Vzz_1e21_V_per_m2": -11.6, "asymmetry": 0.72, "isotope": "133Cs", "quadrupole_coupling_size_MHz": 0.96, "highest_NQR_line_MHz": 0.194}, "K": {"Vzz_1e21_V_per_m2": 3.31, "asymmetry": 0.22, "Vzz_axis": "at 69° to its shortest bond (to O)", "isotope": "39K", "quadrupole_coupling_size_MHz": 4.83, "highest_NQR_line_MHz": 2.43}, "Pu": {"Vzz_1e21_V_per_m2": null}, "O1": {"Vzz_1e21_V_per_m2": 5.17, "asymmetry": 0.09, "isotope": "17O", "quadrupole_coupling_size_MHz": 3.2, "highest_NQR_line_MHz": 0.958}, "O2": {"Vzz_1e21_V_per_m2": 5.27, "asymmetry": 0.1, "isotope": "17O", "quadrupole_coupling_size_MHz": 3.26, "highest_NQR_line_MHz": 0.977}}}, "structure": {"cell": {"a": 6.785, "b": 10.812, "c": 6.997, "beta": 110.19}, "sites": [["Cs", "4g", 0, 0.1847, 0], ["K", "4h", 0, 0.3438, 0.5], ["Pu", "2c", 0, 0, 0.5], ["O", "4i", 0.1754, 0, 0.3242], ["O", "8j", 0.1784, 0.13, 0.6694]], "relaxed_in": "r²SCAN", "starting_structure": "a calculated one from the Alexandria database"}, "ground_state": {"method": "r²SCAN", "program": "dft", "energy_above_hull_meV_per_atom": 105, "magnetic_order": "none"}, "notes_on_the_results": {"notes": ["In 10²¹ V/m², Vzz comes out as −10.7 (asymmetry 0.73) at Pu. That isn't given as a value, since the f shell may be partly filled, and this calculation can't be relied on for which of its orbitals are filled."]}, "run_times": {"this_property": ["r²SCAN single point with electric field gradients (11 atoms, 180 k-points): 26 s on 4 vCPUs (Intel Xeon)."]}}